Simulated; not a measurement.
{"formula": "SrMg3SiN4", "space_group": "I4_1/a", "property": "point defect", "of": {"defect": "C on N's site", "site": ["N", "16f", 0.0531, 0.0767, 0.2001]}, "method": {"name": "HSE06 supercell at one k-point, with the atoms held where r²SCAN left them after a search in PBEsol, and corrected for its size", "program": "VASP 6.6.1, with our DFT code for the band gap and the permittivities, and pydefect 0.10.1 for the correction"}, "notes": ["Each charge's spin was chosen at a k-point that splits degenerate levels, and in PBEsol unless another came close there, so a higher one may be the true one. Only the nearest neighbours are listed, so longer bonds may be left out.", "The remaining notes are on the crystal's structure and ground state.", "The gap in r²SCAN is typically 20 to 30% too narrow, by our tests."], "caution": "Some of these results are doubtful; see the notes after them.", "values": {"host_band_gap_eV": 3.76, "stable_charges": [1, 0, -1], "transition_levels": [{"charges": "+1/0", "above_valence_band_eV": 0.83, "below_conduction_band_eV": 2.93}, {"charges": "0/-1", "above_valence_band_eV": 1.47, "below_conduction_band_eV": 2.29}]}, "structure": {"origin_choice": 2, "cell": {"a": 11.519, "c": 13.543}, "sites": [["Sr", "16f", 0.2393, 0.0113, 0.3248], ["Mg", "16f", 0.0032, 0.3898, 0.8204], ["Mg", "16f", 0.0213, 0.4104, 0.5604], ["Mg", "16f", 0.0264, 0.4044, 0.0621], ["Si", "16f", 0.0358, 0.427, 0.3064], ["N", "16f", 0.0436, 0.096, 0.4171], ["N", "16f", 0.0531, 0.0767, 0.2001], ["N", "16f", 0.0804, 0.0749, 0.6856], ["N", "16f", 0.0934, 0.086, 0.9485]], "relaxed_in": "r²SCAN", "starting_structure": "a measured one from the Crystallography Open Database"}, "ground_state": {"method": "r²SCAN", "program": "our DFT code", "energy_above_hull_meV_per_atom": 0, "magnetic_order": "none"}, "notes_on_the_results": {"notes": ["Charges from +1 to −1 were calculated, in a supercell of 72 atoms whose images lie 10.6 Å apart. There, at one mean-value k-point, away from Γ, VASP relaxed twelve defect structures with PBEsol, and then, with r²SCAN, the best at each charge that the defect held. A relaxation stops, often at its first step in the second functional, once it is predicted to gain under 4 meV more in the first or 8 meV in the second, and that gain is counted. One that runs out of steps may have up to 50 meV left. The size correction (after Kumagai and Oba) uses a static permittivity of 16.7 to 17.1 by axis. Of three sites it is on the one that is lowest at a charge of −1, by 0.18 and 0.19 eV in PBEsol. Its other charges were started only there, and on another site its levels may differ. Of the four sites that N has, only three were calculated.", "VASP then ran HSE06 on three of the defect's structures and on the perfect cell, with the atoms held. Those are the states that were stable in r²SCAN or might become so, and the hybrid hasn't tested any other charge. The valence-band top is the perfect cell's highest level, moved by r²SCAN's step from its k-point to the true top, and the gap of 3.8 eV is HSE06's by our DFT code.", "As the Fermi level rises through the gap, the defect's charge goes from +1 to 0, then −1. (+1/0) lies 0.83 eV above the valence-band top and 2.93 eV below the conduction-band bottom. (0/−1) lies 1.47 eV above the valence-band top and 2.29 eV below the conduction-band bottom.", "Counting from the valence-band top, the study from r²SCAN's energies, in the same gap, has (+1/0) at 0.98 eV; (0/−1) at 1.61 eV.", "At a charge of −1, it has 1 Si at 1.82 Å and 3 Mg at 2.09 to 2.22 Å, where N had 1 Si at 1.77 Å and 3 Mg at 2.06 to 2.25 Å. At a charge of 0, with one unpaired electron and 62% of the atoms' spin on one C, it has 1 Si at 1.84 Å and 3 Mg at 2.14 to 2.36 Å, where N had 1 Si at 1.77 Å and 3 Mg at 2.06 to 2.25 Å. At a charge of +1, with two unpaired electrons and 59% of the atoms' spin on one C, it has 1 Si at 1.86 Å and 3 Mg at 2.19 to 2.47 Å, where N had 1 Si at 1.77 Å and 3 Mg at 2.06 to 2.25 Å.", "HSE06 often makes so wide a gap too narrow, by a few tenths of an eV or, in the widest, by over 2 eV, so levels may lie further from one edge or both than is given, and one just inside the true gap may be missed."], "on_the_method": {"known_error": "Only two deep acceptors' levels were checked, which were 0.06 and 0.13 eV deeper than measured."}}, "run_times": {"this_property": ["Our DFT code, r²SCAN single point (72 atoms, 16 k-points): 28 s on 4 vCPUs (Intel Xeon 6975P-C).", "Our DFT code, HSE06 single point with band energies (72 atoms, 2×2×2 k-mesh, bands at 2 k-points): 3.5 min on 32 vCPUs (AMD EPYC).", "Our DFT code, r²SCAN single point with band energies (72 atoms, 3×3×3 k-mesh, bands at 4 k-points): 13 s on 16 vCPUs (AMD EPYC).", "Our DFT code, r²SCAN DFPT Γ-point phonons, permittivity and Born charges with their ground state (72 atoms, 16 k-points, further k-points of its own for the field's response): 5.7 min on 16 vCPUs (AMD EPYC).", "pydefect, finite-size charge corrections, 13 runs: 2 to 3 s each on 4 vCPUs (AMD EPYC), summing to 30 s.", "Its runs, timed or not, include those on the perfect crystal, and the semilocal search for the defect's structures."]}}